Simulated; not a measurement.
{"formula": "Ba8Pd2In", "space_group": "C2/m", "property": "Bader charges", "method": {"name": "r²SCAN, with Bader's analysis of the density", "program": "our DFT code", "known_error": "In our tests on over 100 crystals, our DFT code's and VASP's mean charges of an element differed by 0.01 e in the median, and by about 0.3 e at most, in perchlorates, where our DFT code's match a calculation with all the electrons."}, "notes": ["A Bader charge is not an oxidation state: in a salt it's usually smaller, and in an alloy it also counts how the atoms share the space.", "Our own script averages the atoms' charges, and gives any maximum of the density on a bond between two like atoms of a non-metal or metalloid to those atoms.", "Electrons between the atoms, as in an electride, count as an atom's unless the density has a maximum there."], "structure": {"cell": {"a": 10.963, "b": 14.637, "c": 6.138, "beta": 103.44}, "sites": [["Ba", "4g", 0, 0.2544, 0], ["Ba", "4i", 0.3682, 0, 0.2199], ["Ba", "8j", 0.1817, 0.1353, 0.5965], ["Pd", "4h", 0, 0.3149, 0.5], ["In", "2a", 0, 0, 0]], "relaxed_in": "r²SCAN", "starting_structure": "a calculated one from the Alexandria database"}, "values": {"mean_charges_e": {"Ba": 0.77, "Pd": -1.99, "In": -2.14}, "mean_basin_volumes_Å3": {"Ba": 39.7, "Pd": 46.5, "In": 68.4}}, "ground_state": {"method": "r²SCAN", "program": "our DFT code", "energy_above_hull_meV_per_atom": 100, "magnetic_order": "none"}, "run_times": {"this_property": ["Our DFT code, r²SCAN single point with Bader charges (11 atoms, 200 k-points): 21 s on 16 vCPUs (Intel Xeon)."]}}